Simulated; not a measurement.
{"formula": "Ti5RhIr4", "space_group": "P4/mmm", "property": "relaxed structure and formation energy", "method": {"name": "r²SCAN", "program": "dft", "known_error": "On alloys and other crystals with few anions or none in our tests, it missed measured formation enthalpies by 0.05 eV per atom and volumes by 1.5% on average. Its competing phases and elements may have used any of our builds. Put on one zero, their energies agreed within 0.13 meV per atom in nine of ten, but about one magnetic run in fifty ended in another state."}, "notes": ["A learned potential took the relaxation's first steps, and DFT finished it. No distortion of lower symmetry was looked for, except any that an order of spins or orbitals brings, so the crystal may be unstable against one.", "The values with spin–orbit coupling rest on a further run, with no atom moved. All the others leave it out.", "The hull is built from a list of measured and predicted phases of these elements, in the same method. Most of those were relaxed by a learned potential and then loosely by DFT, which in a few left the potential's cell as it was.", "In our tests the cohesive energies of 22 transition metals missed by 0.4 eV per atom on average, and a compound carries its elements' errors in proportion.", "The states at the Fermi level are averaged over about 0.1 eV.", "A label such as Ti1 counts that element's sites, in the structure's order.", "The formation energy is relative to ω-Ti (lower in r²SCAN than its usual form), fcc Rh and fcc Ir.", "Our list of phases has no other structure of this formula, so none was compared."], "values": {"formation_energy_eV_per_atom": -0.906, "energy_above_hull_meV_per_atom": 27, "cohesive_energy_eV_per_atom": 6.64, "band_gap_eV": 0.0, "states_at_fermi_level_per_eV_per_atom": 0.94, "unenhanced_sommerfeld_coefficient_mJ_per_K2_per_mol_of_atoms": 2.21, "density_g_per_cm3": 12.44, "volume_Å3_per_atom": 14.83, "magnetic_order": "none", "formation_energy_with_spin_orbit_eV_per_atom": -0.9, "band_gap_with_spin_orbit_eV": 0.0, "states_at_fermi_level_with_spin_orbit_per_eV_per_atom": 0.93, "dimensions_of_bonding": 3, "is_polar": false, "nearest_neighbours_Å": {"Ti–Ir": 2.69, "Ti–Rh": 2.69}, "neighbours": {"Ti1": "8 Ir at 2.71 Å and 6 Ti (4 at 2.93 and 2 at 3.47 Å)", "Ti2": "8 Ir (4 at 2.69 and 4 at 2.70 Å) and 6 Ti (4 at 2.93, 1 at 3.46 and 1 at 3.47 Å)", "Ti3": "4 Rh at 2.69 Å, 4 Ir at 2.69 Å and 6 Ti (4 at 2.93, 1 at 3.43 and 1 at 3.46 Å)", "Rh": "8 Ti at 2.69 Å and 4 Rh at 2.93 Å [cuboctahedron]", "Ir1": "8 Ti (4 at 2.69 and 4 at 2.71 Å) and 4 Ir at 2.93 Å [cuboctahedron]", "Ir2": "8 Ti (4 at 2.69 and 4 at 2.70 Å) and 4 Ir at 2.93 Å [cuboctahedron]"}, "shortest_distances_of_other_pairs_Å": {"Rh–Ir": 3.44}, "lowest_mixture_of_other_formulas": [{"formula": "TiIr", "space_group": "Cmmm", "share_of_atoms": 0.6, "formation_energy_eV_per_atom": -0.957, "structure_is_from": "OQMD"}, {"formula": "Ti2RhIr", "space_group": "Cmcm", "share_of_atoms": 0.4, "formation_energy_eV_per_atom": -0.895, "structure_is_by_analogy": true}], "energy_above_that_mixture_meV_per_atom": 27}, "structure": {"cell": {"a": 2.928, "c": 17.303}, "sites": [["Ti", "1a", 0, 0, 0], ["Ti", "2g", 0, 0, 0.2007], ["Ti", "2g", 0, 0, 0.4008], ["Rh", "1d", 0.5, 0.5, 0.5], ["Ir", "2h", 0.5, 0.5, 0.1013], ["Ir", "2h", 0.5, 0.5, 0.3011]], "relaxed_in": "r²SCAN", "before_relaxation": {"source": "a calculated one from the Alexandria database", "space_group": "P4/mmm", "cell": {"a": 2.922, "c": 17.678}, "sites": [["Ti", "1a", 0, 0, 0], ["Ti", "2g", 0, 0, 0.2005], ["Ti", "2g", 0, 0, 0.4002], ["Rh", "1d", 0.5, 0.5, 0.5], ["Ir", "2h", 0.5, 0.5, 0.1008], ["Ir", "2h", 0.5, 0.5, 0.3007]]}}, "notes_on_the_results": {"notes": ["No lower state came from starting with parallel or opposed spins."]}, "run_times": {"relaxation_and_ground_state": ["The learned potential PET-MAD, first guess at the structure, which DFT may not use (10 atoms): 9 s on 4 vCPUs (AMD EPYC).", "r²SCAN single point, 21 runs: from 6 s (10 atoms, 200 k-points, light settings) to 34 s (20 atoms, 100 k-points, spin-polarised, light settings) on 4 vCPUs (AMD EPYC), summing to 6.0 min.", "r²SCAN single point (20 atoms, 121 k-points, spin-polarised, light settings): 12 s on 16 vCPUs (AMD EPYC).", "r²SCAN relaxation, 2 runs (10 atoms): 10 s (324 k-points, 5 steps) and 12 s (576 k-points, 4 steps) on 16 vCPUs (AMD EPYC).", "r²SCAN single point with band energies (10 atoms, 507 k-points, bands at 169 k-points): 11 s on 16 vCPUs (AMD EPYC).", "r²SCAN single point with density of states (10 atoms, 162 k-points, 1,296-point k-mesh for the density of states): 31 s on 4 vCPUs (AMD EPYC).", "r²SCAN+SOC single point with density of states (10 atoms, 162 k-points, 1,296-point k-mesh for the density of states): 17 s on 16 vCPUs (AMD EPYC).", "Together these used 43 vCPU-minutes."]}}